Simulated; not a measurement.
{"formula": "C7H4EuO5P", "space_group": "Pna2_1", "property": "effective masses", "method": {"name": "r²SCAN+rVV10 without spin–orbit coupling or phonons, as the bare bands' conductivity masses, averaged over each edge's carriers at 300 K", "program": "The DFT code and BoltzTraP2 26.3.1"}, "notes": ["A carrier's mass is the harmonic mean over directions.", "The distance to the next band is the least at one k-point, among the states within 0.1 eV of the edge.", "A density-of-states mass is that of one band with both spins which would hold as many carriers.", "Spin–orbit coupling on its heavy atoms can change the masses markedly.", "The moments are held in their order, which a real crystal may have lost at 300 K. Another order, even of nearly the same energy, can halve or double a heavy mass.", "Values are capped at 50 mₑ. A heavier mass is only rough, and the interpolation's noise can make it far too light.", "Coordinates of k are in the reciprocal axes of the conventional cell.", "The remaining notes are on the crystal's structure and ground state.", "r²SCAN puts Eu's filled 4f levels too high, which narrows the gap of a compound of divalent Eu or closes it, and its volume can be 5% too small. It also binds trivalent Eu too weakly, by about 0.6 eV for each Eu atom beyond its usual error, in our test against measurement.", "Beside the open 4f shell of trivalent Ce, Eu or Yb, the gap in r²SCAN+rVV10 usually opens at the 4f levels, and was 4 to 8 times too narrow in our tests on five oxides.", "r²SCAN+rVV10 can choose the wrong magnetic order, or give one to a crystal that really has none."], "caution": "Some of these results are doubtful; see the notes after them.", "values": {"electron_mass_mₑ": "over 50", "electron_masses_by_direction_mₑ": {"along b": 33, "along c": 42, "along a": "over 50"}, "electron_density_of_states_mass_mₑ": 14, "effective_density_of_conduction_states_at_300_K_per_cm3": 1.3e+21, "conduction_bottom_at": "near k = (0.5, 0.5, 0.2)", "distance_to_the_next_conduction_band_of_its_spin_eV": 0.0, "distance_to_the_conduction_bottom_of_the_other_spin_eV": 3.41, "hole_mass_mₑ": 2.5, "hole_masses_by_direction_mₑ": {"along c": 1.1, "along b": 3.7, "along a": "over 50"}, "hole_density_of_states_mass_mₑ": 6.5, "effective_density_of_valence_states_at_300_K_per_cm3": 4.1e+20, "valence_top_at": "Γ", "distance_to_the_next_valence_band_of_its_spin_eV": 0.0, "distance_to_the_valence_top_of_the_other_spin_eV": 0.0}, "structure": {"cell": {"a": 20.193, "b": 5.594, "c": 7.064}, "sites": [["Eu", "4a", 0.0263, 0.141, -0.0171], ["H", "4a", 0.1483, 0.8923, 0.3987], ["H", "4a", 0.1822, 0.6176, 0.5632], ["H", "4a", 0.1964, 0.0455, 0.0535], ["H", "4a", 0.2307, 0.3191, 0.9041], ["C", "4a", 0.133, 0.6368, 0.9793], ["C", "4a", 0.1573, 0.2606, 0.4815], ["C", "4a", 0.1822, 0.0341, 0.4384], ["C", "4a", 0.2013, 0.4442, 0.524], ["C", "4a", 0.2062, 0.677, 0.9812], ["C", "4a", 0.2309, 0.9036, 0.0206], ["C", "4a", 0.2502, 0.4922, 0.9412], ["P", "4a", 0.0692, 0.3024, 0.4832], ["O", "4a", 0.0414, 0.1598, 0.6525], ["O", "4a", 0.042, 0.1679, 0.3095], ["O", "4a", 0.0537, 0.5671, 0.4877], ["O", "4a", 0.1115, 0.4251, 0.9692], ["O", "4a", 0.0968, 0.8197, 0.9884]], "relaxed_in": "r²SCAN+rVV10", "starting_structure": "a measured one from the Crystallography Open Database"}, "ground_state": {"method": "r²SCAN+rVV10", "program": "dft", "energy_above_hull_meV_per_atom": 197, "magnetic_order": "ferromagnetic", "kind_of_order_is_decided_in_this_method": false}, "notes_on_the_results": {"notes": ["Electrons, whose edge lies at a point near k = (0.5, 0.5, 0.2): 32.8 mₑ along b, 42.1 along c and 1300 along a, with a harmonic mean of 55. Their density-of-states mass, that of one band with both spins which would hold as many carriers as all their valleys do, is 13.8 mₑ. Two bands of one spin meet at the edge, to within 5 meV. The other spin's edge lies about 3.41 eV higher.", "Holes, whose edge lies at Γ: 1.07 mₑ along c, 3.68 along b and over 2500 along a, with a harmonic mean of 2.48. Their density-of-states mass, that of one band with both spins which would hold as many carriers as all their valleys do, is 6.48 mₑ. Two bands of one spin meet at the edge, to within 5 meV. The other spin's edge lies at about the same level.", "HSE06 puts the conduction bottom at zone-boundary point k = (0, 0.5, 0), so the electrons' masses may differ from these.", "The gap of these bands, 0.12 eV, is well under HSE06's, 2.09, so their edges may be other states than the real ones, or have other shapes.", "The remaining notes are on the crystal's structure and ground state.", "The crystal's relaxation moved far from the starting structure.", "Its Eu has a moment of about 6 μB, which marks it as trivalent, or nearly so. The real trivalent ion has no moment in its ground state, since its orbital moment, which is left out here, cancels its spin. r²SCAN+rVV10 also puts its one empty majority-spin 4f level at or just above the Fermi level, which closes any real gap or makes it far too narrow.", "The magnetic order is undecided, since the lowest states are too close to rank with confidence."], "on_the_method": {"known_error": "We have no test on magnets or on bands as narrow as its electrons', whose masses depend strongly on the functional, and whose real carriers often hop as small polarons."}}, "run_times": {"this_property": ["r²SCAN+rVV10 single point with band energies, 11 runs (72 atoms, 48 k-points, spin-polarised): from 64 s (bands at 1 k-point) to 6.3 min (bands at 160 k-points) on 16 vCPUs, summing to 48 min.", "BoltzTraP2, band interpolation and Boltzmann transport (72 atoms, 13 bands, 594 irreducible k-points): 8 s on 4 vCPUs (AMD EPYC).", "Together these used 13 vCPU-hours."]}}